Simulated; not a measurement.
{"formula": "CuNiSbS3", "space_group": "P2_12_12_1", "property": "Seebeck coefficient against doping and temperature", "of": {"carriers": "holes"}, "method": {"name": "Boltzmann equation at a constant relaxation time, on HSE06's bands with spin–orbit coupling, as our own script fitted them to its levels and r²SCAN's", "program": "The DFT code and BoltzTraP2 26.3.1", "known_error": "In our tests on 16 doped crystals with gaps under 1 eV in r²SCAN, it missed 66 measured coefficients by 20 μV/K in the median, and nine in ten by under 70."}, "notes": ["BoltzTraP2 interpolated the bands from 270 k-points that symmetry leaves distinct, and misses further points near the edges by about 4 meV.", "Each mass is that of one parabolic band with as many holes and the same conductivity or Seebeck coefficient.", "The values without an axis are for grains of all orientations side by side.", "While one sign of carrier conducts, the coefficient depends on how the relaxation time changes with energy, and not on its length. The second set of values has scattering in proportion to the density of states, which in doped crystals missed measurements by more, nearly always falling short, and sometimes had the wrong sign.", "Doping only moves the Fermi level in the static crystal's bands, which is crude at 10²¹ per cm³. Phonon drag and polarons are left out, and whether the crystal can be so doped or so heated isn't calculated.", "The remaining notes are on the crystal's structure and ground state.", "r²SCAN puts Cu's and Ag's filled d levels too high, so such a compound's gap is typically 0.6 to 1.1 eV too narrow, and can close."], "structure": {"cell": {"a": 4.907, "b": 7.44, "c": 12.326}, "sites": [["Cu", "4a", 0.0201, 0.1209, 0.4366], ["Ni", "4a", 0.0081, 0.6291, 0.7488], ["Sb", "4a", 0.0458, 0.1275, 0.1331], ["S", "4a", 0.2146, 0.1253, 0.9094], ["S", "4a", 0.223, 0.6296, 0.9075], ["S", "4a", 0.2191, 0.3768, 0.7045]], "relaxed_in": "r²SCAN", "starting_structure": "a calculated one from the Materials Project"}, "values": {"net_doping_per_cm3": [1e+18, 1e+19, 1e+20, 1e+21], "seebeck_coefficient_microvolt_per_K": {"300 K": [577, 380, 193, 74], "600 K": [683, 485, 291, 126], "900 K": [732, 541, 345, 160]}, "seebeck_coefficient_with_scattering_by_density_of_states_microvolt_per_K": {"300 K": [512, 316, 136, 2], "600 K": [606, 408, 214, 49], "900 K": [659, 466, 270, 90]}, "seebeck_coefficient_by_axis_microvolt_per_K": {"a": {"300 K": [571, 374, 186, 61], "600 K": [669, 471, 276, 111], "900 K": [721, 526, 329, 145]}, "b": {"300 K": [586, 389, 202, 89], "600 K": [699, 501, 307, 139], "900 K": [746, 557, 361, 175]}, "c": {"300 K": [586, 389, 203, 88], "600 K": [702, 504, 310, 142], "900 K": [742, 558, 362, 174]}}, "conductivity_over_relaxation_time_1e18_per_ohm_m_s": {"300 K": [0.036, 0.35, 3.4, 25], "600 K": [0.028, 0.28, 2.7, 21], "900 K": [0.021, 0.21, 2.1, 17]}, "conductivity_over_relaxation_time_by_axis_1e18_per_ohm_m_s": {"a": {"300 K": [0.064, 0.64, 6.1, 39], "600 K": [0.046, 0.46, 4.4, 32], "900 K": [0.033, 0.33, 3.2, 25]}, "b": {"300 K": [0.017, 0.17, 1.6, 14], "600 K": [0.014, 0.14, 1.4, 12], "900 K": [0.012, 0.12, 1.2, 10]}, "c": {"300 K": [0.026, 0.26, 2.6, 23], "600 K": [0.023, 0.23, 2.3, 20], "900 K": [0.019, 0.19, 1.9, 17]}}, "undoped_seebeck_coefficient_microvolt_per_K": {"900 K": 239}, "undoped_seebeck_coefficient_with_scattering_by_density_of_states_microvolt_per_K": {"900 K": 348}, "undoped_seebeck_coefficient_by_axis_microvolt_per_K": {"a": {"900 K": 583}, "b": {"900 K": 134}, "c": {"900 K": -53}}, "undoped_conductivity_over_relaxation_time_1e18_per_ohm_m_s": {"900 K": 0.0027}, "undoped_conductivity_over_relaxation_time_by_axis_1e18_per_ohm_m_s": {"a": {"900 K": 0.0033}, "b": {"900 K": 0.0017}, "c": {"900 K": 0.0033}}, "undoped_carriers_of_each_sign_per_cm3": {"900 K": 8.1e+16}, "fermi_level_below_the_valence_band_top_eV": {"300 K": [-0.11, -0.05, 0.02, 0.15], "600 K": [-0.28, -0.16, -0.04, 0.12], "900 K": [-0.49, -0.31, -0.13, 0.08]}, "conductivity_mass_in_electron_masses": {"300 K": [0.79, 0.79, 0.82, 1.1], "600 K": [1.0, 1.0, 1.0, 1.3], "900 K": [1.3, 1.3, 1.4, 1.6]}, "seebeck_mass_in_electron_masses": {"300 K": [1.9, 1.9, 1.9, 2.6], "600 K": [2.2, 2.2, 2.2, 2.4], "900 K": [2.2, 2.2, 2.3, 2.2]}, "highest_power_factor_over_relaxation_time_1e10_W_per_m_K2_s": {"300 K": 14, "600 K": 35, "900 K": 45}, "doping_at_that_power_factor_per_cm3": {"300 K": 1e+21, "600 K": 7e+20, "900 K": 8e+20}, "seebeck_coefficient_at_that_power_factor_microvolt_per_K": {"300 K": 75, "600 K": 152, "900 K": 178}, "with_a_coefficient_of_at_least_100_microvolt_per_K": {"highest_power_factor_over_relaxation_time_1e10_W_per_m_K2_s": {"300 K": 14}, "doping_at_that_power_factor_per_cm3": {"300 K": 2e+20}, "seebeck_coefficient_at_that_power_factor_microvolt_per_K": {"300 K": 138}}, "gap_of_these_bands_eV": 1.39}, "ground_state": {"method": "r²SCAN", "program": "dft", "energy_above_hull_meV_per_atom": 0, "magnetic_order": "none"}, "notes_on_the_results": {"notes": ["The bands are r²SCAN's, corrected by a fit to HSE06's own levels at 50 k-points. Near the edges the fit misses a point that is left out of it by about 14 meV, on average.", "The bands have a gap of 1.39 eV, against a gap of 0.48 eV in r²SCAN with spin–orbit coupling.", "Within 0.3 eV of their top, the valence bands have maxima at a point near k = (0.38, 0.13, 0) (2 valleys, in one spin–orbit branch), at a point near k = (0.38, 0.13, 0) (2 valleys, in one spin–orbit branch, 0.02 eV lower), at the zone-boundary point k = (0.5, 0.5, 0) (one valley, 0.12 eV lower), at the zone-boundary point k = (0, 0, 0.5) (one valley, 0.17 eV lower) and further off at other points. Here k is in the reciprocal axes of the conventional cell. Near the conduction band's bottom the fit misses one of HSE06's own levels by 52 meV. Valleys with a barrier of under 15 meV between them count as one. Where the coupling parts the spins, a valley that is named for a point may lie beside it.", "The undoped values hang on the gap, and the coefficient above all on the assumption that electrons and holes have the same relaxation time. At 900 K they hold only for a perfect crystal, since a real one's defects can outnumber so few carriers. At 300 and 600 K the gap is too wide for the sums to give them.", "The highest power factor is sought among the dopings of 10¹⁷ to 10²¹ per cm³ that give the coefficient the carriers' own sign, and leave the Fermi level within 0.5 eV of the gap. At 300 K its coefficient is under 100 μV/K in size, so the carriers' own conduction of heat would leave a poor thermoelectric."]}, "run_times": {"this_property": ["r²SCAN+SOC single point with band energies, 10 runs (24 atoms, 40 k-points): from 47 s (bands at 8 k-points) to 3.2 min (bands at 46 k-points) on 16 vCPUs, summing to 17 min.", "Gaussian-process model of a hybrid's correction to the bands, 4 runs: 2 to 4 s each on 4 vCPUs (AMD EPYC), summing to 11 s.", "HSE06+SOC single point with band energies, 7 runs (24 atoms, 18 k-points, bands at 6 k-points, light settings): 7.2 to 8.7 min each on 16 vCPUs (AMD EPYC), summing to 55 min.", "BoltzTraP2, band interpolation and Boltzmann transport (24 atoms, 42 bands, 270 irreducible k-points): 9 s on 4 vCPUs (AMD EPYC).", "BoltzTraP2, band interpolation and search for valleys (24 atoms, 42 bands, 270 irreducible k-points): 4 s on 4 vCPUs (AMD EPYC).", "Together these used 19 vCPU-hours."]}}